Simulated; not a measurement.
{"formula": "Ta2CoIrGe2", "space_group": "Pm", "property": "spin–orbit splittings at the band edges", "method": {"name": "r²SCAN with spin–orbit coupling", "program": "dft", "known_error": "In our tests on 11 semiconductors with no atom heavier than tellurium, r²SCAN's split-off energies were typically 5% under the measured ones (in Carrier and Wei, arXiv:cond-mat/0403409), while its gaps are usually too narrow, and its spin splittings have had only one test against measurement (Sakano et al., arXiv:1205.3005)."}, "notes": ["The bands, and so the gap, were made self-consistent with spin–orbit coupling, with no atom moved.", "Coordinates of k are in the reciprocal axes of the conventional cell.", "The remaining notes are on the crystal's structure and ground state.", "r²SCAN puts the magnetic metals Cr, Fe and Co too low in energy beside many of their compounds, so one that has been made can seem unstable, most of all where that element is among its competing phases.", "In an intermetallic compound, boride, carbide or silicide of a transition metal, the gap in r²SCAN can be too wide as well as too narrow.", "With spin–orbit coupling a gap in r²SCAN is usually too narrow, so it needn't be nearer the real one than the gap without."], "caution": "The crystal's structure or ground state is in some doubt; see the notes after the results.", "values": {"r²SCAN_gap_without_the_coupling_eV": 1.25, "r²SCAN_gap_with_the_coupling_eV": 1.08, "valence_top_at": "near k = (0, 0, 0.08)", "conduction_bottom_at": "near k = (0.49, 0.49, −0.47)", "valence_spin_splitting_meV": 3, "valence_spin_splitting_coefficient_α_eV_Å": "under 0.05", "conduction_spin_splitting_meV": 12, "conduction_spin_splitting_coefficient_α_eV_Å": 0.22}, "structure": {"cell": {"a": 7.158, "b": 4.116, "c": 13.672, "beta": 99.72}, "sites": [["Ta", "1a", 0, 0, 0], ["Ta", "1a", 0.2389, 0, 0.7496], ["Ta", "1a", 0.488, 0, 0.5028], ["Ta", "1a", 0.7456, 0, 0.2417], ["Ta", "1b", 0.0089, 0.5, 0.5052], ["Ta", "1b", 0.2447, 0.5, 0.241], ["Ta", "1b", 0.5026, 0.5, 0.0056], ["Ta", "1b", 0.7635, 0.5, 0.758], ["Co", "1a", 0.1853, 0, 0.5658], ["Co", "1a", 0.688, 0, 0.0612], ["Co", "1a", 0.9407, 0, 0.817], ["Co", "1b", 0.1856, 0.5, 0.0598], ["Ir", "1a", 0.4331, 0, 0.3095], ["Ir", "1b", 0.4377, 0.5, 0.8155], ["Ir", "1b", 0.6877, 0.5, 0.5671], ["Ir", "1b", 0.9359, 0.5, 0.311], ["Ge", "1a", 0.1238, 0, 0.3817], ["Ge", "1a", 0.3704, 0, 0.1169], ["Ge", "1a", 0.6362, 0, 0.8804], ["Ge", "1a", 0.8834, 0, 0.6315], ["Ge", "1b", 0.12, 0.5, 0.8794], ["Ge", "1b", 0.3652, 0.5, 0.6258], ["Ge", "1b", 0.6238, 0.5, 0.3769], ["Ge", "1b", 0.8732, 0.5, 0.1173]], "relaxed_in": "r²SCAN", "starting_structure": "a calculated one from the Open Quantum Materials Database"}, "ground_state": {"method": "r²SCAN", "program": "dft", "energy_above_hull_meV_per_atom": 29, "magnetic_order": "none"}, "notes_on_the_results": {"notes": ["Without the coupling, the valence edge at Γ has three levels within 82 meV. With it, the second pair of levels there lies 153 meV lower than the first, and the third 182 meV lower. The closest fit to one threefold level has a split-off energy of 158 meV, with the reverse of the coupling's sign in p orbitals. That doesn't count as a value, since without the coupling another level lies only 79 meV beyond them, and may be among those pairs.", "Without the coupling, the conduction edge isn't a threefold level that lies clear of the other bands, so it gets no split-off energy.", "Spins at the valence edge: the band's two branches lie 2.6 meV apart. The edge lies 0.039 Å⁻¹ from Γ, where time reversal makes them meet, and under 1 meV higher than the band there. Near Γ they have no splitting that is linear in k, or one with a coefficient under 0.05 eV Å. The fit gives about 0.046, which is too small to be resolved here.", "Spins at the conduction edge: the band's two branches lie 12 meV apart. The edge lies 0.027 Å⁻¹ from the zone-boundary point k = (0.5, 0.5, −0.5), where time reversal makes them meet, and 1.4 meV lower than the band there. Near that point they part by 2αk, with a linear coefficient α of 0.22 eV Å roughly across [3 0 1] and next to nothing along it. The spins turn the opposite way to k as k goes round the point, in Dresselhaus's pattern. Their component along any one axis makes up at most 58% of their squared length, with each direction of k weighted by its splitting squared. But the spin–orbit field that splits the branches keeps less to one axis than the spins do, since they follow it more fully along some axes than along others. The field's share, which is the largest α² over the sum of α² along α's three principal axes, is 53%, and counts as the overall share. Rashba's pattern makes up 1% of the spins' squared length, with the same weights.", "The remaining notes are on the crystal's structure and ground state.", "The ground state's band edges weren't searched for again with spin–orbit coupling, so its gap with that may be too wide."]}, "run_times": {"this_property": ["r²SCAN+SOC single point with band energies (24 atoms, 30 k-points, with a search for the band edges over many further k-points): 4.3 min on 16 vCPUs (Intel Xeon)."]}}